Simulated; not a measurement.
{"formula": "Ca2PdGe3", "space_group": "P6/mmm", "property": "plasma frequency and Fermi velocity", "method": {"name": "r²SCAN", "program": "The DFT code and BoltzTraP2 26.3.1", "known_error": "In our tests on 28 metals, its plasma frequencies missed the measured ones by 13% in the median and were mostly too high, most of all in the magnets Fe and FeSn, at 1.7 and 2.6 times the measured."}, "notes": ["BoltzTraP2 interpolated the bands from 7744 irreducible k-points. The sums over the Fermi surface are at 300 K, without spin–orbit coupling. The plasma frequency is Drude's, unscreened. All electrons are taken to have one mean free path λ, which isn't calculated. Correlations that make electrons heavier are left out."], "structure": {"cell": {"a": 8.489, "c": 4.2}, "sites": [["Ca", "1a", 0, 0, 0], ["Ca", "3f", 0.5, 0, 0], ["Pd", "2d", "1/3", "2/3", 0.5], ["Ge", "6m", 0.1665, 0.333, 0.5]], "relaxed_in": "r²SCAN", "starting_structure": "a calculated one from the Open Quantum Materials Database"}, "values": {"plasma_frequency_eV": 3.3, "rms_fermi_velocity_1e5_m_per_s": 6.55, "resistivity_times_mean_free_path_1e-16_ohm_m2": 31.1, "lowest_plasma_frequency_eV": 2.89, "highest_plasma_frequency_eV": 4.01, "resistivity_times_mean_free_path_along_best_axis_1e-16_ohm_m2": 19.6, "resistivity_times_mean_free_path_along_worst_axis_1e-16_ohm_m2": 44.1}, "ground_state": {"method": "r²SCAN", "program": "dft", "energy_above_hull_meV_per_atom": 0, "magnetic_order": "none"}, "notes_on_the_results": {"notes": ["The plasma frequency is 2.89 eV in the ab plane and 4.01 along c, with a root mean square of 3.30.", "The resistivity times λ is 44.1 × 10⁻¹⁶ Ω m² in the ab plane and 19.6 along c, with a harmonic mean of 31.1."]}, "run_times": {"this_property": ["r²SCAN single point with band energies (12 atoms, 250 k-points, bands at 42 k-points): 31 s on 4 vCPUs (AMD EPYC).", "r²SCAN single point with band energies, 17 runs (12 atoms, 250 k-points): from 13 s (bands at 90 k-points) to 53 s (bands at 1,549 k-points) on 16 vCPUs, summing to 9.1 min.", "BoltzTraP2, band interpolation and Boltzmann transport, 6 runs (12 atoms, 6 bands): from 4 s (42 irreducible k-points) to 83 s (2,976 irreducible k-points) on 4 vCPUs (AMD EPYC), summing to 2.0 min.", "BoltzTraP2, band interpolation and Boltzmann transport (12 atoms, 6 bands, 7,744 irreducible k-points): 6.4 min on 32 vCPUs (Intel Xeon).", "Together these used 6.0 vCPU-hours."]}}